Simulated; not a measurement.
{"formula": "BaNb10SiO19", "space_group": "P6_3", "property": "effective masses", "method": {"name": "r²SCAN without spin–orbit coupling or phonons, as the bare bands' conductivity masses, averaged over each edge's carriers at 300 K", "program": "The DFT code and BoltzTraP2 26.3.1", "known_error": "We have no test on magnets or on bands as narrow as its electrons' and holes', whose masses depend strongly on the functional, and whose real carriers often hop as small polarons."}, "notes": ["A carrier's mass is the harmonic mean over directions.", "The distance to the next band is the least at one k-point, among the states within 0.1 eV of the edge.", "The masses are averaged over magnetic domains.", "The moments are held in their order, which a real crystal may have lost at 300 K. Another order, even of nearly the same energy, can halve or double a heavy mass.", "The remaining notes are on the crystal's structure and ground state.", "r²SCAN can choose the wrong magnetic order, or give one to a crystal that really has none."], "caution": "Some of these results are doubtful; see the notes after them.", "structure": {"cell": {"a": 7.772, "c": 14.521}, "sites": [["Ba", "2b", "1/3", "2/3", -0.0004], ["Nb", "2b", "1/3", "2/3", 0.2595], ["Nb", "6c", 0.0464, 0.8195, 0.4182], ["Nb", "6c", 0.1145, 0.639, 0.7528], ["Nb", "6c", 0.1368, 0.4503, 0.5917], ["Si", "2a", 0, 0, 0.2012], ["O", "2a", 0, 0, 0.3148], ["O", "6c", 0.0503, 0.7923, 0.9927], ["O", "6c", 0.079, 0.8508, 0.6716], ["O", "6c", 0.0953, 0.6427, 0.5101], ["O", "6c", 0.1001, 0.592, 0.1721], ["O", "6c", 0.1338, 0.4355, 0.839], ["O", "6c", 0.1587, 0.4245, 0.3292]], "relaxed_in": "r²SCAN", "starting_structure": "a calculated one from the Materials Project"}, "values": {"electron_mass_mₑ": 11, "electron_masses_by_direction_mₑ": {"in the ab plane": 14, "along c": 7.3}, "electron_density_of_states_mass_mₑ": 9.3, "effective_density_of_conduction_states_at_300_K_per_cm3": 7.1e+20, "distance_to_the_next_conduction_band_of_its_spin_eV": 0.0, "hole_mass_mₑ": 8.2, "hole_masses_by_direction_mₑ": {"in the ab plane": 7.8, "along c": 9.1}, "hole_density_of_states_mass_mₑ": 8.0, "effective_density_of_valence_states_at_300_K_per_cm3": 5.7e+20, "distance_to_the_next_valence_band_of_its_spin_eV": 0.0}, "ground_state": {"method": "r²SCAN", "program": "dft", "energy_above_hull_meV_per_atom": 0, "magnetic_order": "antiferromagnetic"}, "notes_on_the_results": {"notes": ["The gap of these bands, 0.59 eV, is well under HSE06's, 1.20, but HSE06 can overstate the gaps of such compounds, so either may be the nearer.", "The real crystal may be a metal, without these band edges.", "The magnetic cell is twice as large as the crystal's primitive cell. That folds the bands, so the next band can be the same one, brought from another wavevector.", "The remaining notes are on the crystal's structure and ground state.", "Where a spin is spread over several atoms, as here, the gap in r²SCAN was typically about half of HSE06's in our tests."]}, "run_times": {"this_property": ["r²SCAN single point with band energies, 9 runs (124 atoms, 54 k-points, spin-polarised): from 6.2 min (bands at 1 k-point) to 36 min (bands at 160 k-points) on 16 vCPUs (AMD EPYC), summing to 4.0 h.", "BoltzTraP2, band interpolation and Boltzmann transport (124 atoms, 24 bands, 346 irreducible k-points): 4 s on 4 vCPUs (AMD EPYC).", "Together these used 63 vCPU-hours."]}}